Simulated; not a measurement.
{"formula": "RbGeVI6", "space_group": "P312", "property": "band gap", "method": {"name": "HSE06, without phonons or spin–orbit coupling, but for the values that name the coupling", "program": "dft", "known_error": "In our tests on 44 magnetic insulators of 3d metals, HSE06 missed the measured gap, mostly an edge of absorption, by 0.7 eV on average, and was usually too wide."}, "notes": ["The least direct gap is taken within one spin.", "HSE06's band edges were sought on its k-mesh, at points where the ground state's bands lie at or near their edges, and where its own levels pointed to a narrower gap. So a place that symmetry doesn't fix is usually taken from those bands, and is only rough.", "HSE06 can hold up moments and open a false gap in a compound that is really a metal, as many with one d electron or a mixed valence are.", "That is with the moments along c, and is only an estimate, since a magnet's band edges may be other states in the two methods.", "Coordinates of k are in the reciprocal axes of the conventional cell.", "The remaining notes are on the crystal's structure and ground state.", "r²SCAN+U+rVV10 can choose the wrong magnetic order, or give one to a crystal that really has none."], "caution": "The crystal's structure or ground state is in some doubt; see the notes after the results.", "values": {"band_gap_eV": 1.34, "gap_type": "indirect", "valence_top_at": "near k = (0.67, −0.33, 0.33)", "conduction_bottom_at": "K", "least_direct_gap_eV": 1.37, "least_direct_gap_at": "M", "band_gap_with_spin_orbit_eV": 1.23, "sizes_of_the_largest_moments_within_atomic_spheres_μB": {"V": 1.98}}, "structure": {"cell": {"a": 7.433, "c": 7.862}, "sites": [["Rb", "1a", 0, 0, 0], ["Ge", "1d", "1/3", "2/3", 0.5], ["V", "1f", "2/3", "1/3", 0.5], ["I", "6l", 0.3758, 0.0183, 0.2923]], "relaxed_in": "r²SCAN+U+rVV10 (U = 1 eV on V)", "starting_structure": "a calculated one from the Alexandria database"}, "ground_state": {"method": "r²SCAN+U+rVV10", "program": "dft", "energy_above_hull_meV_per_atom": 80, "band_gap_eV": 0.45, "band_gap_with_spin_orbit_eV": 0.34, "magnetic_order": "ferromagnetic", "kind_of_order_is_decided_in_this_method": false}, "notes_on_the_results": {"notes": ["At their nearest, the two edges' k-points lie 0.27 Å⁻¹ apart.", "Both edges belong to the majority spin.", "The gap with spin–orbit coupling is HSE06's, less the 0.11 eV that the coupling takes from the gap in r²SCAN+U+rVV10 on this structure.", "The coupling changes the ground state's gap by at most a third, and on average narrows its direct gaps by under a third of the least one, so the bands are taken not to be inverted by it.", "The remaining notes are on the crystal's structure and ground state.", "The magnetic order is undecided, since the lowest states are too close to rank with confidence."]}, "run_times": {"this_property": ["HSE06 single point with band energies (9 atoms, 3×3×3 k-mesh, bands at 8 k-points, spin-polarised): 3.0 min on 16 vCPUs (Intel Xeon)."]}}